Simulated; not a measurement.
{"material": "amorphous TeO₂", "defect": "interstitial Na", "method": "These results are calculated by density functional theory, in the hybrid HSE06 unless a key names another functional. The film is modelled by 6 periodic cells, with no surface, which were chosen from 8 for a low energy and a wide gap. First the learned potential PET-MAD-S 1.6 quenched them from the melt at about 50 K/ps, with springs to keep hot anions from pairing. r²SCAN then aged each by keeping whichever of over 100 local disturbances lowered it, and r²SCAN+rVV10 relaxed it to zero stress. Plain r²SCAN then relaxed its atoms once more. Each site is a random hollow of a cell. The film only relaxes about the defect, and isn't melted or annealed with it, so an impurity that was there during growth may be bonded otherwise. The search can move the defect by a bond or more, and to another place at each charge. Our plane-wave PAW DFT code relaxed each charge at fixed volume and spin, first in r²SCAN (500 eV) from distorted starts and from the neighbouring charges' structures, and then in HSE06 (450 eV) from the best of those, at Γ. Spin–orbit coupling and zero-point motion are left out. Charged cells have Kumagai and Oba's correction, and vertical levels that of Gake et al., both in our own code, with the film's dielectric constants from perturbation theory in r²SCAN, at Γ in one to three of its cells.", "known_error": "In our tests, mostly on vacancies, H and main-group guests in oxides and nitrides, a site's thermodynamic level in HSE06 moved by 0.05 eV in VASP at the same structures (root mean square), by 0.2 in a cell four times as large, and by 0.2 with 60% more starts, which moved a mean of six sites by 0.1. Most hardly moved, and a few by 1 eV or more. Those starts moved HSE06's vertical levels by 0.4 eV, and formation energies in both HSE06 and r²SCAN by 0.2, apart from two sites in Si₃N₄. Where we compared them, HSE06's gaps of such cells lay from about 1.5 eV under measured ones (SiO₂ and AlN) to about 1 over (Nb₂O₅), so whether a level near an edge is in a real film's gap isn't settled.", "check_against_measurements": "In HSE06, eleven vertical levels in amorphous oxides were 0.9 eV from measured absorption, photoemission and detrapping energies (root mean square), which misses our bar of 0.6, though an absorption also has the attraction that these leave out. The error in a change was 1.2 eV, against 2.1 for predicting none. HSE06's thermodynamic levels in two silicate glasses failed against redox potentials in melts: under 80% of pairs were in order, and changes were worse than predicting none. A melt compensates each charge and these cells don't, and the errors follow the defect's charge, by about 1 eV for each unit.", "definitions": "A level is the Fermi level at which two relaxed charges are equal in energy, whatever barrier lies between them. A vertical level keeps the atoms of its first charge, and has no attraction between electron and hole. Each method's edges are its own highest filled and lowest empty levels of the same cell with nothing added. They can be tail states, and they and the film's own traps can lie on the miscoordinated atoms that a fast quench leaves. U is the level at which a charge gains an electron less that at which it loses one. It is given only at sites where every carrier is on or beside the defect, and the spin on the Na changes in both steps with no bond between anions made or broken, so its mean needn't be the difference of the mean levels. A carrier counts as spread if under about half of it lies in a sphere of 15 atoms' volume. So small a cell can't hold a shallow, hydrogen-like state. A state with no unpaired electron is spin-restricted. Each method has its own state of each charge, which is the lowest that it found, except that one with a spread carrier has to be 0.7 eV lower to count, and one with a carrier trapped elsewhere 0.5 eV. Charges that weren't tried can be lower, as the film itself can trap further carriers. A bond is any contact within 0.45 Å of the covalent radii's sum that no third atom bridges at over 80°. Formation energies have the Fermi level at the method's own valence edge, and exchange atoms with bcc Na. They leave out what the glass itself gained, where undoing the defect shows a gain. If the Na held all the change, its formal valence would be the charge. An atom's spin or share is that in its Voronoi cell.", "charges_tried": ["+1", "0"], "site": "2 of 6", "place_angstrom": [4.73, 5.22, 8.52], "the_host_cells_atoms_by_number_of_bonds_in_r2scan": {"O": {"1": 3, "2": 61, "3": 4}, "Te": {"3": 4, "4": 23, "5": 7}}, "structure_before_relaxing_made_from_the_r2scan_host": {"lattice_angstrom": [[11.875, -0.274, -0.096], [-0.276, 11.321, -0.369], [-0.094, -0.368, 12.148]], "positions_angstrom": {"O1": [9.17, 8.44, 3.34], "O2": [10.8, 4.76, 4.4], "O3": [7.98, 9.29, 10.76], "O4": [1.72, 1.35, 4.71], "O5": [10.44, 8.82, 9.7], "O6": [8.08, 7.05, 5.63], "O7": [1.74, 7.91, 6.35], "O8": [5.51, 1.97, 8.51], "O9": [10.52, 5.66, -0.03], "O10": [5.07, 6.72, 0.19], "O11": [6.28, 2.93, 11.0], "O12": [9.37, 10.06, 1.0], "O13": [4.17, 10.46, 2.33], "O14": [7.7, 7.61, 0.22], "O15": [1.58, 10.62, 2.7], "O16": [9.9, 0.14, 11.17], "O17": [0.99, 3.22, 6.39], "O18": [2.23, 3.52, 2.5], "O19": [8.88, -0.44, 8.78], "O20": [7.36, 4.9, 0.74], "O21": [0.76, 5.77, 2.8], "O22": [0.25, 9.66, 0.37], "O23": [8.53, 2.53, 0.25], "O24": [11.3, 3.49, 1.81], "O25": [9.16, 2.51, 4.29], "O26": [6.37, 0.88, 1.3], "O27": [0.35, 1.1, 0.58], "O28": [8.55, 2.21, 9.59], "O29": [0.3, 5.45, 7.47], "O30": [3.61, 11.14, 4.86], "O31": [8.28, 4.85, 3.25], "O32": [1.96, 0.86, 10.49], "O33": [6.3, 7.31, 8.41], "O34": [2.4, 10.84, -0.3], "O35": [9.06, -0.07, 3.71], "O36": [6.24, 4.85, 7.01], "O37": [5.52, 9.55, 0.29], "O38": [9.56, 2.47, 6.93], "O39": [11.2, 7.95, 7.11], "O40": [9.17, 9.71, 5.78], "O41": [3.91, 3.78, 5.82], "O42": [6.52, 9.47, 6.56], "O43": [0.54, 4.77, 10.27], "O44": [11.07, 10.39, 7.67], "O45": [6.29, 0.84, 3.87], "O46": [3.74, 2.68, 10.6], "O47": [1.04, 10.4, 5.82], "O48": [3.45, 1.93, 0.84], "O49": [1.85, 7.15, 0.04], "O50": [6.03, 10.06, 9.38], "O51": [10.93, 2.6, 11.46], "O52": [3.94, 6.44, 6.24], "O53": [4.9, 3.08, 2.72], "O54": [6.54, 3.3, 4.79], "O55": [8.67, 6.76, 9.83], "O56": [5.05, 7.75, 4.2], "O57": [4.21, 10.77, 7.48], "O58": [4.13, 5.55, 2.65], "O59": [2.5, 7.72, 3.89], "O60": [6.91, 4.81, 9.49], "O61": [3.84, 7.98, 10.49], "O62": [1.45, 7.14, 9.38], "O63": [10.05, 4.32, 8.85], "O64": [6.67, 6.88, 2.59], "O65": [2.94, 1.52, 7.27], "O66": [0.37, 8.28, 2.51], "O67": [1.61, 5.4, 5.06], "O68": [11.09, 0.78, 5.24], "Te69": [2.08, 4.7, 6.76], "Te70": [0.09, 4.82, 0.13], "Te71": [6.03, 10.66, 1.96], "Te72": [0.67, 7.16, 4.13], "Te73": [8.23, 6.32, 1.64], "Te74": [4.78, 7.26, 2.29], "Te75": [3.58, 8.12, 5.48], "Te76": [1.05, 1.15, 6.46], "Te77": [11.56, 5.77, 9.03], "Te78": [0.85, 9.36, 7.4], "Te79": [3.68, 0.81, 11.28], "Te80": [3.72, 3.85, 1.44], "Te81": [10.1, 9.98, 2.67], "Te82": [9.26, 0.92, 5.47], "Te83": [10.19, 2.45, 8.7], "Te84": [7.76, 8.7, 4.92], "Te85": [10.34, 1.6, 0.57], "Te86": [5.13, 3.48, 9.51], "Te87": [4.66, 0.97, 6.77], "Te88": [5.34, 4.9, 5.34], "Te89": [9.64, 9.16, 7.8], "Te90": [7.59, 5.99, 8.17], "Te91": [9.02, 4.38, 4.88], "Te92": [9.47, 8.36, -1.06], "Te93": [6.72, 2.46, 2.99], "Te94": [8.04, -0.22, 10.44], "Te95": [0.83, -0.55, 11.47], "Te96": [0.47, 3.98, 3.51], "Te97": [8.08, 3.63, 11.23], "Te98": [1.73, 9.13, 1.4], "Te99": [5.32, 9.12, 7.94], "Te100": [5.81, 7.73, 11.31], "Te101": [2.72, 6.45, 10.64], "Te102": [3.21, 0.54, 3.6], "Na103": [4.73, 5.22, 8.52]}}, "gap_in_hse06_ev": 3.9, "gap_in_r2scan_ev": 3.06, "levels": [{"charges": "+1/0", "above_valence_edge_in_hse06_ev": 3.04, "below_conduction_edge_in_hse06_ev": 0.86, "above_valence_edge_in_r2scan_ev": 2.48, "notes_on_hse06": ["Here a carrier lies mainly on the film's atoms beyond the defect's first neighbours at charge 0, in a trap that the film has anyway or that the defect made."]}], "states_in_hse06": [{"charge": "+1", "unpaired_electrons": 0, "lowest_of_the_charges_tried_at_fermi_levels": "below 3.04 eV", "formation_energy_in_r2scan_ev": -3.13, "correction_included_in_hse06_ev": 0.15, "bonds_of_the_added_Na": "O at 2.20, O at 2.23, O at 2.44, O at 2.45, Te at 3.20 Å", "unpaired_electrons_tried_in_either_method": [0], "starts": {"HSE06": 1, "r²SCAN": 7}, "largest_force_ev_per_angstrom": 0.038, "relaxed_positions_of_atoms_that_moved_over_0.15_angstrom": {"O9": [10.35, 5.58, 0.09], "O33": [6.51, 7.44, 8.31], "O42": [6.6, 9.65, 6.48], "O49": [1.77, 7.31, 0.04], "O50": [6.1, 10.23, 9.3], "O60": [6.8, 4.98, 9.54], "O61": [3.91, 7.6, 10.29], "O62": [1.53, 6.94, 9.32], "Te99": [5.43, 9.29, 7.86], "Te101": [2.62, 6.31, 10.75], "Na103": [4.57, 6.32, 8.32]}}, {"charge": "0", "unpaired_electrons": 1, "carriers": "some trapped elsewhere in the film", "lowest_of_the_charges_tried_at_fermi_levels": "above 3.04 eV", "formation_energy_in_r2scan_ev": -0.65, "bonds_of_the_added_Na": "O at 2.19, O at 2.24, O at 2.43, O at 2.43, Te at 3.20 Å", "atoms_with_most_spin": [{"atom": "Te80", "spin": 0.57, "from_the_added_atom_angstrom": 6.0, "bonds": "O at 1.94, O at 2.05, O at 2.14, O at 2.19 Å"}, {"atom": "O53", "spin": 0.15, "from_the_added_atom_angstrom": 6.4, "bonds": "Te at 1.86, Te at 2.19 Å"}], "unpaired_electrons_tried_in_either_method": [1], "starts": {"HSE06": 2, "r²SCAN": 15}, "largest_force_ev_per_angstrom": 0.025, "relaxed_positions_of_atoms_that_moved_over_0.15_angstrom": {"O9": [10.35, 5.52, 0.12], "O18": [2.33, 3.48, 2.73], "O24": [11.44, 3.4, 1.8], "O33": [6.52, 7.45, 8.31], "O42": [6.59, 9.65, 6.48], "O48": [3.26, 1.97, 0.85], "O49": [1.74, 7.34, -0.01], "O50": [6.09, 10.25, 9.29], "O53": [4.79, 2.94, 2.93], "O60": [6.8, 5.0, 9.54], "O61": [3.9, 7.59, 10.27], "O62": [1.53, 6.93, 9.3], "Te96": [0.61, 3.94, 3.51], "Te99": [5.42, 9.29, 7.86], "Te101": [2.62, 6.3, 10.74], "Na103": [4.59, 6.31, 8.33]}}]}